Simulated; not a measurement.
{"fragment": "RuO(hfac)", "formula": "RuC5HO3F6", "abbreviations": {"hfac": "hexafluoroacetylacetonate, C5HO2F6"}, "face": "Ru(0001)", "about": "Part of a network of reactions for the thermal atomic layer deposition of Ru on itself. The slab was cut from the crystal at rev-vdW-DF2's lattice (a = 2.711, c = 4.276 Å), and is 6.4 Å thick, with its lowest 50% of atoms held. In rev-vdW-DF2's tests of this slab with Cl, CO and an adatom, a finer k-mesh than the energies' moved an energy of adsorption by up to 0.01 eV (0.5%), a wider cell (where the site was the same) by 0.01 eV (0.6%), and more held layers by 0.07 eV (3.3%), where the percentages are of those energies' mean size.", "method": "Plane-wave PAW DFT. rev-vdW-DF2 made the structures and vibrations, from starts that learned potentials proposed, and r²SCAN+rVV10, optB88-vdW and RPBE are single points on those structures. optB88-vdW is close kin to rev-vdW-DF2, so their agreement shows little, and RPBE has no dispersion, so it binds large fragments too weakly. A star marks what is adsorbed. Each fragment is alone in its cell on a clean face, where a film that grows is crowded and rough. Energies are electronic, with no zero-point energy unless they say so. The slab is Ru100, with its lowest 50 atoms held, in a cell of 1.59 nm² by 27.5 Å, with a dipole correction. Its k-mesh is 2×2 shifted for structures and 3×3 shifted for energies, which are extrapolated from a Gaussian smearing of 0.2 eV. Each energy had a search for lower electronic states. rev-vdW-DF2's also tested for a magnet, and the other methods have spin only where it found one. Free molecules and solids were relaxed in rev-vdW-DF2 too, in cells and meshes of their own, and each method has one cutoff for them and the slab. Atoms count as bonded within 1.22 times the sum of their covalent radii plus 0.1 Å, and hollows of different stacking aren't told apart. Wavenumbers are with the slab held still, so by the reduced mass the stretch of a bond to one of its atoms is too low, by up to about half where that atom is much the lighter.", "search": "The learned potential PET-MAD relaxed 112 starts, which were made by docking it at random sites. It then tried 96 changes to the lowest. Another learned potential relaxed 144 more starts. DFT relaxed 4 of the proposed structures.", "known_errors": ["Against 9 binding energies of H, O and small molecules on Ru, Rh and Ir, derived from measurements, the mean absolute error was 0.33 eV (29% of the mean size) in rev-vdW-DF2, 0.49 (43%) in r²SCAN+rVV10, 0.33 (29%) in optB88-vdW and 0.29 (25%) in RPBE. In rev-vdW-DF2, all of them were too strong. RPBE's error is mostly that of NH₃ and two alkanes, which it binds too weakly or not at all. In rev-vdW-DF2, 7 differences between them of over 0.2 eV (0.61 on average) were 25% off, and 100% had the right sign. So rev-vdW-DF2 missed our pass mark (0.2 eV and 25%, with differences under 50% off and 85% right in sign). Trends between faces are barely tested. No measured case had a halogen, a precursor or a large ligand, or was on Mo or a compound.", "In all 26 whole reactions that were checked against tabulated enthalpies (of metal halides, carbonyls and RuO₄), all four methods put the way from the gaseous precursor to the film too far uphill, by a mean 1.6 to 1.9 eV a molecule (47% to 57% of the mean size). Their spread doesn't show this error, and how it's shared among the steps is unknown.", "A random 75 early fragments were searched again, about three times as hard and from another seed. In rev-vdW-DF2 that found a state over 0.1 eV lower (3% of a mean formation energy) in 6 of them, by at most 0.8 eV. The larger ones among them had had about 50 to 65 starts on PET-MAD, where later ones have 112."], "first_starts_that_became_something_else_on_PET-MAD": {"RuO(CF3C(O)CC(CF3)O)* + H*": 4, "Ru(hfac)* + O*": 4, "RuO(CF2C(O)CHC(CF3)O)* + F*": 1, "RuO(CF3C(O)CHC(CF)O)* + 2 F*": 1, "others": 1}, "formation_energy_eV": {"reaction": "Ru(solid) + 3 H2O(g) + 5 CH4(g) + 6 HF(g) → RuO(hfac)* + 15.5 H2(g)", "rev-vdW-DF2": 8.73, "r²SCAN+rVV10": 9.01, "optB88-vdW": 8.34, "RPBE": 12.79, "range": "4.45 eV, 46% of their mean size (0.67 eV without RPBE)", "signs": "agree"}, "in_rev-vdW-DF2": {"bonded": "Ru to 3 Ru; O to 2 Ru (×2); C to 1 Ru (×2); C to 2 Ru", "bonds_to_the_slab_Å": {"Ru1–Ru(s)": [2.31, 2.53, 2.64], "O2–Ru(s)": [2.02, 2.09], "O3–Ru(s)": [2.2, 2.27], "C4–Ru(s)": [2.11], "C5–Ru(s)": [2.4, 2.47], "C7–Ru(s)": [2.19]}, "own_bonds_Å": {"Ru1–O2": 1.96, "O3–C4": 1.38, "C4–C5": 1.46, "C5–C7": 1.47, "Ru1–O8": 1.91, "C7–O8": 1.37, "C7–C9": 1.53, "C9–F10": 1.35, "C9–F11": 1.37, "C9–F12": 1.35, "C4–C13": 1.52, "C13–F14": 1.38, "C13–F15": 1.35, "C13–F16": 1.35}, "bader_charge_e": -1.63, "bader_charges_e": {"Ru1": 0.67, "O2": -0.88, "O3": -0.96, "C4": 0.46, "C5": -0.14, "C7": 0.49, "O8": -1.0, "C9": 1.72, "F10": -0.64, "F11": -0.65, "F12": -0.61, "C13": 1.72, "F14": -0.64, "F15": -0.64, "F16": -0.61}, "work_function_eV": {"clean": 5.29, "with_it": 5.4}, "d_band_centre_of_the_bonded_atoms_when_clean_eV": -1.46, "largest_move_of_a_slab_atom_Å": 0.17, "wavenumbers_cm-1": "39 55 58 64 71 78 107 116 135 171 192 206 219 236 265 280 308 319 353 367 377 406 446 472 508 513 521 545 586 605 642 675 720 753 787 880 962 978 1032 1045 1074 1093 1138 1163 1198 1208 1343 2993", "poses_and_their_eV_above_it_on_the_structures_mesh": [["Ru to 3 Ru; O to 2 Ru (×2); C to 1 Ru (×2); C to 2 Ru", 0.0], ["Ru to 3 Ru; O to 2 Ru; O to 1 Ru; C to 1 Ru (×2)", 0.13], ["Ru to 3 Ru; O to 1 Ru; C to 1 Ru (×2); C to 2 Ru; O to 2 Ru", 0.23], ["Ru to 3 Ru; O to 1 Ru (×2)", 0.81]], "structure_Å": "Ru1 0.00 0.00 1.88; O2 -0.89 1.73 1.62; O3 3.10 -1.19 1.84; C4 3.12 -2.56 2.02; C5 1.91 -3.37 2.04; H6 2.08 -4.40 2.37; C7 0.55 -2.87 2.27; O8 0.44 -1.62 2.80; C9 -0.35 -3.79 3.10; F10 -1.65 -3.41 3.04; F11 -0.30 -5.10 2.69; F12 0.01 -3.79 4.40; C13 4.21 -2.99 2.99; F14 5.46 -2.58 2.59; F15 4.27 -4.34 3.14; F16 4.01 -2.45 4.21; Ru(s) -1.10 -0.82 0.03; Ru(s) 1.83 -0.70 0.11; Ru(s) 0.42 1.73 0.09; Ru(s) -2.30 1.62 0.08; Ru(s) 4.40 -0.71 0.04; Ru(s) 3.13 -3.11 -0.02; Ru(s) 0.40 -3.09 0.10"}, "run_times": ["a search for a fragment's poses with the learned potential PET-MAD (116 atoms): 924 s on 16 vCPUs (Intel Xeon).", "relaxations with a learned potential, and not DFT (116 atoms): 22 s on one shared H100.", "rev-vdW-DF2 relaxation of a slab, 5 runs (100 to 116 atoms): 82 to 2,034 s each on 16 vCPUs (AMD EPYC, Intel Xeon).", "rev-vdW-DF2 single point on a slab, with a search for lower electronic states, 2 runs (100 atoms): 43 to 1,062 s each on 16 vCPUs (AMD EPYC).", "r²SCAN+rVV10 single point on a slab, with a search for lower electronic states, 2 runs (100 to 116 atoms): 330 to 654 s each on 16 vCPUs (AMD EPYC).", "optB88-vdW single point on a slab, with a search for lower electronic states, 2 runs (100 to 116 atoms): 94 to 327 s each on 16 vCPUs (AMD EPYC, Intel Xeon).", "RPBE single point on a slab, with a search for lower electronic states, 2 runs (100 to 116 atoms): 73 to 106 s each on 16 vCPUs (AMD EPYC).", "a run of the DFT code that needed more memory (116 atoms): 708 s on 16 vCPUs (Intel Xeon).", "rev-vdW-DF2 single point on a slab, with a search for lower electronic states (116 atoms): 605 s on 32 vCPUs (Intel Xeon).", "rev-vdW-DF2 force constants of an adsorbate by finite differences in the DFT code, 3 runs (116 atoms): 1,303 to 3,837 s each on 16 vCPUs (AMD EPYC, Intel Xeon)."]}